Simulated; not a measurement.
{"formula": "Ba2CuMgFe2F14", "space_group": "C2/c", "property": "magnetic ground state among collinear orders", "method": {"name": "r²SCAN+U (U = 3 eV on Cu and 2.5 eV on Fe)", "program": "dft", "known_error": "On oxides and halides with a U in our tests, it told rightly whether a magnet has a net moment or is an antiferromagnet in 158 of 184, missed measured ordered moments by 0.3 μB on average, and gave an order to 10 of 11 that really have none. Its competing phases and elements may have used any of our builds. Put on one zero, their energies agreed within 0.13 meV per atom in nine of ten, but about one magnetic run in fifty ended in another state."}, "notes": ["The moments are spins alone, and a site's is that within a sphere whose radius is about 0.4 of its atom's shortest bond.", "A label such as F1 counts that element's sites, in the structure's order.", "In our tests on five chlorides and bromides, the gap in r²SCAN with a U was up to 1.5 eV too narrow. We have tested no fluoride, whose gap may be several eV too narrow.", "Where Cu is beyond divalent, the gap and the moments can be false: r²SCAN with a U gave both to LaCuO₃, whose films are paramagnetic metals (Wang et al., arXiv:2504.07369, 2025)."], "caution": "Some of these results are doubtful; see the notes after them.", "values": {"magnetic_order": "ferrimagnetic", "kind_of_order_is_decided_in_this_method": false, "net_moment_μB_per_formula_unit": 9.0, "magnetisation_T": 0.4, "site_moments_μB": {"Cu": -0.8, "Fe": 4.06, "F1": 0.09, "F2": -0.05, "F3": 0.04, "F4": 0.09, "F5": 0.08, "F6": 0.09, "F7": 0.1}, "list_of_orders": [{"order": "spins opposed in all of the Cu–Fe pairs at 3.54 Å, none of the Fe–Fe pairs at 4.77 Å and none of the Cu–Fe pairs at 5.61 Å", "energy_meV_per_magnetic_atom": -9.9}, {"order": "the ground state's order (spins opposed in all of the Cu–Fe pairs at 3.54 Å, none of the Fe–Fe pairs at 4.77 Å and all of the Cu–Fe pairs at 5.61 Å)", "energy_meV_per_magnetic_atom": -9.7}, {"order": "spins opposed in all of the Cu–Fe pairs at 3.54 Å, all of the Fe–Fe pairs at 4.77 Å and none of the Cu–Fe pairs at 5.61 Å", "energy_meV_per_magnetic_atom": -9.4}, {"order": "parallel spins", "energy_meV_per_magnetic_atom": 0}]}, "structure": {"cell": {"a": 13.926, "b": 5.197, "c": 14.483, "beta": 91.28}, "sites": [["Ba", "8f", 0.1866, 0.4296, 0.1205], ["Cu", "4a", 0, 0, 0], ["Mg", "4e", 0, 0.9453, 0.25], ["Fe", "8f", 0.1168, 0.4845, 0.3728], ["F", "8f", 0.0062, 0.382, 0.6636], ["F", "8f", 0.0484, 0.07, 0.1216], ["F", "8f", 0.0773, 0.3113, 0.4856], ["F", "8f", 0.1086, 0.1936, 0.2889], ["F", "8f", 0.1353, 0.2123, 0.9533], ["F", "8f", 0.1684, 0.3021, 0.7749], ["F", "8f", 0.2471, 0.4063, 0.408]], "relaxed_in": "r²SCAN+U (U = 3 eV on Cu and 2.5 eV on Fe)", "starting_structure": "a calculated one from the Materials Project"}, "ground_state": {"method": "r²SCAN+U", "program": "dft", "energy_above_hull_meV_per_atom": 22}, "notes_on_the_results": {"notes": ["By their coarse meshes of k-points, the list's energies can be several meV off.", "The magnetic order is undecided, since the lowest states are too close to rank with confidence. One of them has opposed spins and no net moment, and the values are for another. Spins are opposed in all of the Cu–Fe pairs at 3.54 Å and in all at 3.65 Å.", "No state is clearly lower than this one, of those found from 20 collinear starts. The list's distances and energies, per Cu or Fe atom, are from rougher runs with fewer k-points, on the structure relaxed from parallel spins. With the full k-points, and relaxed only where that promised a gain, this state lies 9.7 meV per Cu or Fe atom below parallel spins. Relaxing this order promised next to no gain, so its structure is the one to which the parallel start relaxed. The list leaves out further states, from −9.2 up.", "The electrons with a U may settle in several states, and this is the lowest that a search found in this cell."]}}